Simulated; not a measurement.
{"formula": "Tl2SeBr2Cl4", "space_group": "I4/m", "property": "effective masses", "method": {"name": "r²SCAN+rVV10 without spin–orbit coupling or phonons, as the bare bands' conductivity masses, averaged over each edge's carriers at 300 K", "program": "The DFT code and BoltzTraP2 26.3.1", "known_error": "In our tests against HSE06 with spin–orbit coupling, r²SCAN's mean masses were 8% off for the electrons of 12 semiconductors and 13% off for the holes of nine, which were mostly too light."}, "notes": ["A carrier's mass is the harmonic mean over directions.", "The distance to the next band is the least at one k-point, among the states within 0.1 eV of the edge.", "Spin–orbit coupling on its heavy atoms can change the masses markedly.", "Coordinates of k are in the reciprocal axes of the conventional cell.", "The remaining notes are on the crystal's structure and ground state.", "Without spin–orbit coupling, the gap in r²SCAN+rVV10 of a halide of Tl or Pb is typically about 10% too narrow."], "values": {"electron_mass_mₑ": 0.51, "electron_masses_by_direction_mₑ": {"in the ab plane": 0.61, "along c": 0.38}, "electron_density_of_states_mass_mₑ": 1.4, "effective_density_of_conduction_states_at_300_K_per_cm3": 3.9e+19, "conduction_bottom_at": "zone-boundary point k = (0.5, 0, 0.5)", "distance_to_the_next_conduction_band_eV": 1.07, "hole_mass_mₑ": 2.0, "hole_masses_by_direction_mₑ": {"in the ab plane": 2.0, "along c": 1.8}, "hole_density_of_states_mass_mₑ": 3.6, "effective_density_of_valence_states_at_300_K_per_cm3": 1.7e+20, "valence_top_at": "near k = (0, 0, 0.86)", "distance_to_the_next_valence_band_eV": 0.09}, "structure": {"cell": {"a": 6.977, "c": 10.156}, "sites": [["Tl", "4d", 0, 0.5, 0.25], ["Se", "2a", 0, 0, 0], ["Br", "4e", 0, 0, 0.2533], ["Cl", "8h", 0.2245, 0.2624, 0]], "relaxed_in": "r²SCAN+rVV10", "starting_structure": "a calculated one, made by putting other elements into a structure from the Materials Project or the Crystallography Open Database and relaxing it with the learned potential PET-OMat"}, "ground_state": {"method": "r²SCAN+rVV10", "program": "dft", "energy_above_hull_meV_per_atom": 2, "magnetic_order": "none"}, "run_times": {"this_property": ["r²SCAN+rVV10 single point with band energies, 2 runs (9 atoms, 4×4×4 k-mesh): 10 s (bands at 1 k-point) and 14 s (bands at 34 k-points) on 4 vCPUs (Intel Xeon).", "r²SCAN+rVV10 single point with band energies, 5 runs (9 atoms, 4×4×4 k-mesh): from 9 s (bands at 237 k-points) to 16 s (bands at 243 k-points) on 16 vCPUs, summing to 55 s.", "BoltzTraP2, band interpolation and Boltzmann transport (9 atoms, 4 bands, 733 irreducible k-points): 30 s on 4 vCPUs (AMD EPYC).", "Together these used 18 vCPU-minutes."]}}